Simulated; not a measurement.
{"formula": "ZrTi2NiPd3As4", "space_group": "Pm", "property": "electric field gradients and quadrupole couplings", "method": {"name": "r²SCAN", "program": "our DFT code", "known_error": "In our tests on 74 crystals, 83 quadrupole couplings of various elements lay typically 10% from the measured ones, and within 25% four times in five, though small ones can be far off."}, "notes": ["The gradients are for atoms at rest. Vzz is the tensor's principal value of largest size. A coupling is the size of eQVzz/h, for the isotope's tabulated quadrupole moment Q (Stone, IAEA, INDC(NDS)-0833, 2021). A site's number counts its element's sites in the structure's order.", "The gradient at Ni is less sure than the known error says. In our repeats of gradients over 0.3 × 10²¹ V/m² that passed our other checks, our DFT code's and VASP's sizes differed by over a quarter at 17 of 48 sites of Ni and 12 of 44 of Ir, against 4% of all others."], "caution": "Some of these results are doubtful; see the notes after them.", "structure": {"cell": {"a": 6.429, "b": 3.81, "c": 7.467, "beta": 90.87}, "sites": [["Zr", "1a", 0, 0, 0], ["Ti", "1a", 0.4985, 0, 0.8565], ["Ti", "1b", 0.0781, 0.5, 0.3715], ["Ni", "1a", 0.3943, 0, 0.2382], ["Pd", "1a", 0.9132, 0, 0.6211], ["Pd", "1b", 0.1907, 0.5, 0.7448], ["Pd", "1b", 0.6784, 0.5, 0.1242], ["As", "1a", 0.3221, 0, 0.5431], ["As", "1a", 0.7847, 0, 0.315], ["As", "1b", 0.2932, 0.5, 0.0729], ["As", "1b", 0.7589, 0.5, 0.795]], "relaxed_in": "r²SCAN", "starting_structure": "a calculated one from the Open Quantum Materials Database"}, "values": {"sites": {"Zr": {"Vzz_1e21_V_per_m2": -3.63, "asymmetry": 0.06, "isotope": "91Zr", "quadrupole_coupling_size_MHz": 15.4, "highest_NQR_line_MHz": 4.63}, "Ti1": {"Vzz_1e21_V_per_m2": -1.46, "asymmetry": 0.12, "isotope": "49Ti", "quadrupole_coupling_size_MHz": 8.71, "highest_NQR_line_MHz": 1.86}, "Ti2": {"Vzz_1e21_V_per_m2": -2.86, "asymmetry": 0.84, "isotope": "49Ti", "quadrupole_coupling_size_MHz": 17.1, "highest_NQR_line_MHz": 3.37}, "Ni": {"Vzz_1e21_V_per_m2": -0.68, "asymmetry": 0.68, "isotope": "61Ni", "quadrupole_coupling_size_MHz": 2.67, "highest_NQR_line_MHz": 1.43}, "Pd1": {"Vzz_1e21_V_per_m2": null}, "Pd2": {"Vzz_1e21_V_per_m2": null}, "Pd3": {"Vzz_1e21_V_per_m2": null}, "As1": {"Vzz_1e21_V_per_m2": -13.5, "asymmetry": 0.88, "Vzz_axis": "towards a neighbouring Ti", "isotope": "75As", "quadrupole_coupling_size_MHz": 101, "highest_NQR_line_MHz": 56.8}, "As2": {"Vzz_1e21_V_per_m2": -3.93, "asymmetry": 0.31, "Vzz_axis": "at 32° to its shortest bond (to Pd)", "isotope": "75As", "quadrupole_coupling_size_MHz": 29.6, "highest_NQR_line_MHz": 15.0}, "As3": {"Vzz_1e21_V_per_m2": 3.87, "asymmetry": 0.72, "Vzz_axis": "towards a neighbouring Pd", "isotope": "75As", "quadrupole_coupling_size_MHz": 29.1, "highest_NQR_line_MHz": 15.7}, "As4": {"Vzz_1e21_V_per_m2": 10.9, "asymmetry": 0.28, "Vzz_axis": "towards a neighbouring Pd", "isotope": "75As", "quadrupole_coupling_size_MHz": 82.0, "highest_NQR_line_MHz": 41.6}}}, "ground_state": {"method": "r²SCAN", "program": "our DFT code", "energy_above_hull_meV_per_atom": 35, "magnetic_order": "none"}, "notes_on_the_results": {"notes": ["In 10²¹ V/m², Vzz comes out as −4.0 (asymmetry 0.27) at Pd1, +2.82 (asymmetry 0.26) at Pd2 and +1.08 (asymmetry 0.44) at Pd3. That isn't given as a value, since it's what is left of large parts that cancel, on which our codes have disagreed.", "By Löwdin's projections, As1's p orbital along the axis of Vzz holds 1.36 electrons, and the two across it 1.22 each on average; As2's p orbital along the axis of Vzz holds 1.30 electrons, and the two across it 1.27 each on average; As4's p orbital along the axis of Vzz holds 1.21 electrons, and the two across it 1.31 each on average. These counts move charge from anions to cations, so they compare only between sites with like neighbours, and to about 0.03 electron. In our tests an imbalance of under 0.2 electron followed the gradient poorly.", "At Zr, Ti1, Ti2 and Ni, a coarser mesh of k-points may change the gradient by up to a quarter, or by 0.04 × 10²¹ V/m² where it is small.", "Where the asymmetry is near 1, Vzz's sign and axis say little."]}, "run_times": {"this_property": ["Our DFT code, r²SCAN single point with electric field gradients, 2 runs (11 atoms): 43 s (480 k-points) and 71 s (1,008 k-points) on 16 vCPUs (Intel Xeon).", "Our DFT code, r²SCAN single point (11 atoms, 480 k-points): 40 s on 16 vCPUs (Intel Xeon).", "Together these used 41 vCPU-minutes."]}}